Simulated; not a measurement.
{"series": "CC(O)CO* → CC(C)O* + O*, on the clean faces of conductors", "what_changes": "the face", "about": "These values are gathered from the members' own records, and the series may have further members that aren't given here. A pair of members is compared in the methods that have both. The methods disagree on it if two put it in opposite orders, each by more than any stated margin, and it's otherwise too close to tell if one is within that margin. Signs are counted likewise. A percentage is null where the mean size is within the margin. Agreement between methods doesn't show that they're right.", "quantities": [{"quantity": "the reaction's energy, in eV", "methods_and_checks": ["Plane-wave PAW DFT. rev-vdW-DF2 made the structures and vibrations, from starts that learned potentials proposed, and r²SCAN+rVV10, optB88-vdW and RPBE are single points on those structures. optB88-vdW is close kin to rev-vdW-DF2, so their agreement shows little, and RPBE has no dispersion, so it binds large fragments too weakly. A star marks what is adsorbed. Each fragment is alone in its cell on a clean face, where a film that grows is crowded and rough. Energies are electronic, with no zero-point energy unless they say so. Against 9 binding energies of H, O and small molecules on Ru, Rh and Ir, derived from measurements, the mean absolute error was 0.33 eV (29% of the mean size) in rev-vdW-DF2, 0.49 (43%) in r²SCAN+rVV10, 0.33 (29%) in optB88-vdW and 0.29 (25%) in RPBE. In rev-vdW-DF2, all of them were too strong. RPBE's error is mostly that of NH₃ and two alkanes, which it binds too weakly or not at all. In rev-vdW-DF2, 7 differences between them of over 0.2 eV (0.61 on average) were 25% off, and 100% had the right sign. So rev-vdW-DF2 missed our pass mark (0.2 eV and 25%, with differences under 50% off and 85% right in sign). Trends between faces are barely tested. No measured case had a halogen, a precursor or a large ligand, or was on Mo or a compound. No measured case had B, Si, P, a bare cluster or a C–C scission, and the error in an energy of formation grows with each atom."], "members": [{"member": "Ir(100)", "rev-vdW-DF2": 0.37, "r²SCAN+rVV10": 0.26, "optB88-vdW": 0.34, "RPBE": 0.61}, {"member": "Mo(111)", "rev-vdW-DF2": -0.86, "r²SCAN+rVV10": -0.88, "optB88-vdW": -0.85, "RPBE": -0.7}], "agreement": {"margin": 0.05, "all methods but RPBE": {"on_each_member's_sign": {"agree": 2, "disagree": 0}, "on_each_pair's_order": {"agree": 1, "disagree": 0}}, "all methods": {"on_each_member's_sign": {"agree": 2, "disagree": 0}, "on_each_pair's_order": {"agree": 1, "disagree": 0}}, "r²SCAN+rVV10 against rev-vdW-DF2": {"on_each_member's_sign": {"agree": 2, "disagree": 0}, "on_each_pair's_order": {"agree": 1, "disagree": 0}, "mean_difference": -0.065, "mean_absolute_difference_as_percent_of_the_mean_size": 10.6, "mean_absolute_difference_in_changes_between_members_as_percent_of_their_mean_size": 7.3}, "optB88-vdW against rev-vdW-DF2": {"on_each_member's_sign": {"agree": 2, "disagree": 0}, "on_each_pair's_order": {"agree": 1, "disagree": 0}, "mean_difference": -0.01, "mean_absolute_difference_as_percent_of_the_mean_size": 3.3, "mean_absolute_difference_in_changes_between_members_as_percent_of_their_mean_size": 3.3}, "RPBE against rev-vdW-DF2": {"on_each_member's_sign": {"agree": 2, "disagree": 0}, "on_each_pair's_order": {"agree": 1, "disagree": 0}, "mean_difference": 0.2, "mean_absolute_difference_as_percent_of_the_mean_size": 32.5, "mean_absolute_difference_in_changes_between_members_as_percent_of_their_mean_size": 6.5}}}, {"quantity": "the barrier, as the rise from the reactants to the highest of them, the top and the products, in eV", "methods_and_checks": ["Plane-wave PAW DFT. rev-vdW-DF2 made the structures and vibrations, from starts that learned potentials proposed, and r²SCAN+rVV10, optB88-vdW and RPBE are single points on those structures. optB88-vdW is close kin to rev-vdW-DF2, so their agreement shows little, and RPBE has no dispersion, so it binds large fragments too weakly. A star marks what is adsorbed. Each fragment is alone in its cell on a clean face, where a film that grows is crowded and rough. Energies are electronic, with no zero-point energy unless they say so. Against 15 barriers of small molecules on Ru, Rh, Ir and NiAl, derived from measurements (three are those of functionals that match molecular beams, one of them RPBE), the mean absolute error was 0.41 eV (46% of the mean size) in rev-vdW-DF2, 0.50 (55%) in r²SCAN+rVV10, 0.35 (39%) in optB88-vdW and 0.16 (18%) in RPBE. On average rev-vdW-DF2 put the 7 from the gas 0.56 eV (77%) too low, the 5 splittings on the surface 0.29 eV (31%) too low and the 3 recombinations 0.28 eV (22%) too high. In rev-vdW-DF2, 29 differences between them of over 0.2 eV (0.87 on average) were 58% off, and 86% had the right sign. So rev-vdW-DF2 missed our pass mark (0.2 eV and 25%, with differences under 50% off and 85% right in sign). RPBE met it. Trends between faces are barely tested. No measured case had a halogen, a precursor or a large ligand, or was on Mo or a silicide. No measured case had B, Si, P, a bare cluster or a C–C scission, and the error in an energy of formation grows with each atom."], "members": [{"member": "Ir(100)", "rev-vdW-DF2": 1.2, "r²SCAN+rVV10": 1.2, "optB88-vdW": 1.2, "RPBE": 1.5}, {"member": "Mo(111)", "rev-vdW-DF2": 0.81, "r²SCAN+rVV10": 0.91, "optB88-vdW": 0.81, "RPBE": 0.84}], "agreement": {"margin": 0.05, "all methods but RPBE": {"on_each_member's_sign": {"agree": 2, "disagree": 0}, "on_each_pair's_order": {"agree": 1, "disagree": 0}}, "all methods": {"on_each_member's_sign": {"agree": 2, "disagree": 0}, "on_each_pair's_order": {"agree": 1, "disagree": 0}}, "r²SCAN+rVV10 against rev-vdW-DF2": {"on_each_member's_sign": {"agree": 2, "disagree": 0}, "on_each_pair's_order": {"agree": 1, "disagree": 0}, "mean_difference": 0.05, "mean_absolute_difference_as_percent_of_the_mean_size": 5.0, "mean_absolute_difference_in_changes_between_members_as_percent_of_their_mean_size": 25.6}, "optB88-vdW against rev-vdW-DF2": {"on_each_member's_sign": {"agree": 2, "disagree": 0}, "on_each_pair's_order": {"agree": 1, "disagree": 0}, "mean_difference": 0.0, "mean_absolute_difference_as_percent_of_the_mean_size": 0.0, "mean_absolute_difference_in_changes_between_members_as_percent_of_their_mean_size": 0.0}, "RPBE against rev-vdW-DF2": {"on_each_member's_sign": {"agree": 2, "disagree": 0}, "on_each_pair's_order": {"agree": 1, "disagree": 0}, "mean_difference": 0.165, "mean_absolute_difference_as_percent_of_the_mean_size": 16.4, "mean_absolute_difference_in_changes_between_members_as_percent_of_their_mean_size": 69.2}}}]}